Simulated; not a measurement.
{"formula": "BSe", "space_group": "Fmm2", "property": "effective masses", "method": {"name": "r²SCAN+rVV10 without spin–orbit coupling or phonons, as the bare bands' conductivity masses, averaged over each edge's carriers at 300 K", "program": "The DFT code and BoltzTraP2 26.3.1", "known_error": "In our tests against HSE06 with spin–orbit coupling, r²SCAN's mean masses were 8% off for the electrons of 12 semiconductors and 13% off for the holes of nine, which were mostly too light."}, "notes": ["The layers lie in the ac plane.", "A carrier's mass is the harmonic mean over directions.", "The distance to the next band is the least at one k-point, among the states within 0.1 eV of the edge.", "Coordinates of k are in the reciprocal axes of the conventional cell.", "The remaining notes are on the crystal's structure and ground state.", "The gap in r²SCAN+rVV10 is typically 20 to 30% too narrow, by our tests."], "structure": {"cell": {"a": 3.239, "b": 14.529, "c": 5.601}, "sites": [["B", "8c", 0, 0.0588, 0], ["Se", "8c", 0, 0.1233, 0.3335]], "relaxed_in": "r²SCAN+rVV10", "starting_structure": "a calculated one from the Alexandria database"}, "values": {"electron_mass_mₑ": 0.38, "electron_masses_by_direction_mₑ": {"along a": 0.27, "along c": 0.37, "along b": 0.67}, "electron_mass_within_layers_mₑ": 0.31, "electron_density_of_states_mass_mₑ": 1.4, "effective_density_of_conduction_states_at_300_K_per_cm3": 4e+19, "conduction_bottom_at": "near k = (0, 0, 0.65)", "distance_to_the_next_conduction_band_eV": 0.89, "hole_mass_mₑ": 0.62, "hole_masses_by_direction_mₑ": {"along b": 0.26, "along a": 1.7, "along c": 2.2}, "hole_mass_within_layers_mₑ": 1.9, "hole_density_of_states_mass_mₑ": 1.1, "effective_density_of_valence_states_at_300_K_per_cm3": 3.1e+19, "valence_top_at": "zone-boundary point k = (0, 1, 0)", "distance_to_the_next_valence_band_eV": 0.51}, "ground_state": {"method": "r²SCAN+rVV10", "program": "dft", "energy_above_hull_meV_per_atom": 33, "magnetic_order": "none"}, "notes_on_the_results": {"notes": ["The remaining notes are on the crystal's structure and ground state.", "The crystal lies 33 meV per atom above another structure of this formula, one from our own calculations in space group C2/m."]}, "run_times": {"this_property": ["r²SCAN+rVV10 single point with band energies, 6 runs (4 atoms, 147 k-points): from 5 s (bands at 1 k-point) to 18 s (bands at 289 k-points) on 4 vCPUs (AMD EPYC), summing to 73 s.", "BoltzTraP2, band interpolation and Boltzmann transport (4 atoms, 3 bands, 647 irreducible k-points): 8 s on 4 vCPUs (AMD EPYC).", "Together these used 5.4 vCPU-minutes."]}}